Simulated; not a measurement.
{"formula": "Sr5Cd3", "space_group": "I4/mcm", "property": "magnetic ground state among collinear orders", "method": {"name": "r²SCAN", "program": "dft", "known_error": "On metals with no moment on V to Ni or in an f shell in our tests, it told rightly whether a magnet has a net moment or is an antiferromagnet in 4 of 7, gave moments to 7 of 18 that have no magnetic order, and made weak magnets' moments several times too large. Its competing phases and elements may have used any of our builds. Put on one zero, their energies agreed within 0.13 meV per atom in nine of ten, but about one magnetic run in fifty ended in another state."}, "notes": ["The moments are spins alone, and a site's is that within a sphere whose radius is about 0.4 of its atom's shortest bond.", "A label such as Cd1 counts that element's sites, in the structure's order.", "r²SCAN can give a metal moments that are too large, or that the real one lacks, and can choose the wrong order."], "caution": "Some of these results are doubtful; see the notes after them.", "values": {"magnetic_order": "antiferromagnetic", "kind_of_order_is_decided_in_this_method": true, "net_moment_μB_per_formula_unit": 0.0, "site_moments_μB": {"Cd1": [0.24, -0.24]}, "list_of_orders": [{"order": "parallel spins", "energy_meV_per_magnetic_atom": 0}, {"order": "the ground state's order (spins opposed in half of the Cd1–Cd1 pairs at 6.11 Å and all at 8.48 Å)", "energy_meV_per_magnetic_atom": 2.7}, {"order": "spins opposed in none of the Cd1–Cd1 pairs at 6.11 Å and half at 8.48 Å", "energy_meV_per_magnetic_atom": 17.2}, {"order": "spins opposed in none of the Cd1–Cd1 pairs at 6.11 Å and all at 8.48 Å", "energy_meV_per_magnetic_atom": 32}]}, "structure": {"cell": {"a": 8.737, "c": 16.533}, "sites": [["Sr", "4c", 0, 0, 0], ["Sr", "16l", 0.1699, 0.6699, 0.1472], ["Cd", "4a", 0, 0, 0.25], ["Cd", "8h", 0.3798, 0.8798, 0]], "relaxed_in": "r²SCAN", "starting_structure": "a measured one from the Crystallography Open Database"}, "ground_state": {"method": "r²SCAN", "program": "dft", "energy_above_hull_meV_per_atom": 3}, "notes_on_the_results": {"notes": ["By their coarse meshes of k-points, the list's energies can be several meV off.", "Spins are opposed in half of the Cd1–Cd1 pairs at 6.18 Å and in all at 8.27 Å.", "This is the lowest state found from nine collinear starts. The list's distances and energies, per magnetic atom, are from rougher runs with fewer k-points, on the structure relaxed from parallel spins. With the two compared states relaxed and with the full k-points, this state lies 5.2 meV per magnetic atom below parallel spins. The list leaves out the state without moments, which lies at +61. The atoms that count as magnetic here are 1/3 of the Cd."]}}